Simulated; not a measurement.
{"formula": "ZnSiAsP", "space_group": "I2_12_12_1", "property": "point defect", "of": {"defect": "Si on Zn's site"}, "method": {"name": "HSE06 supercell at one k-point, with the atoms held where r²SCAN left them after a search in PBEsol, and corrected for its size", "program": "VASP 6.6.1, with our DFT code for the band gap and the permittivities, and pydefect 0.10.1 for the correction"}, "notes": ["Only the nearest neighbours are listed, so longer bonds may be left out.", "The remaining notes are on the crystal's structure and ground state.", "The gap in r²SCAN is typically 20 to 30% too narrow, by our tests."], "values": {"host_band_gap_eV": 1.81, "stable_charges": [2, 1, 0], "transition_levels": [{"charges": "+2/+1", "above_valence_band_eV": 1.23, "below_conduction_band_eV": 0.59}, {"charges": "+1/0", "above_valence_band_eV": 1.49, "below_conduction_band_eV": 0.32}]}, "structure": {"cell": {"a": 5.471, "b": 5.509, "c": 10.694}, "sites": [["Zn", "4c", 0, 0.25, 0.1175], ["Si", "4c", 0, 0.25, 0.6213], ["As", "4a", 0.26, 0, 0.25], ["P", "4b", 0.25, 0.5197, 0]], "relaxed_in": "r²SCAN", "starting_structure": "a calculated one from the Materials Project"}, "ground_state": {"method": "r²SCAN", "program": "our DFT code", "energy_above_hull_meV_per_atom": 8, "magnetic_order": "none"}, "notes_on_the_results": {"notes": ["Charges from +2 to −2 were calculated, in a supercell of 48 atoms whose images lie 10.2 Å apart. There, at one mean-value k-point, away from Γ, VASP relaxed 19 defect structures with PBEsol, and then, with r²SCAN, the best at each charge that the defect held. A relaxation stops, often at its first step in the second functional, once it is predicted to gain under 4 meV more in the first or 8 meV in the second, and that gain is counted. One that runs out of steps may have up to 50 meV left. The size correction (after Kumagai and Oba) uses a static permittivity of 11.9.", "VASP then ran HSE06 on four of the defect's structures and on the perfect cell, with the atoms held. Those are the states that were stable in r²SCAN or might become so, and the hybrid hasn't tested any other charge. The valence-band top is the perfect cell's highest level, moved by r²SCAN's step from its k-point to the true top, and the gap of 1.8 eV is HSE06's by our DFT code.", "As the Fermi level rises through the gap, the defect's charge goes from +2 to +1, then 0. (+2/+1) lies 1.23 eV above the valence-band top and 0.59 eV below the conduction-band bottom. (+1/0) lies 1.49 eV above the valence-band top and 0.32 eV below the conduction-band bottom. No negative state was found to be stable in the gap (though the crossing (0/−1) lies only 0.27 eV inside the conduction band).", "Counting from the valence-band top, the study from r²SCAN's energies, in the same gap, has (+2/+1) at 1.16 eV; (+1/0) at 1.52 eV.", "At a charge of +2, it has 2 P at 2.33 Å and 2 As at 2.39 Å, where Zn had 2 P at 2.38 Å and 2 As at 2.44 Å. At a charge of +1, with one unpaired electron and 58% of the atoms' spin on one Si and two P, it has 2 P at 2.35 Å and 2 As at 2.42 Å, where Zn had 2 P at 2.38 Å and 2 As at 2.44 Å. At a charge of 0, it has 2 P at 2.36 Å and 2 As at 2.47 Å, where Zn had 2 P at 2.38 Å and 2 As at 2.44 Å, and lies 0.3 Å off the site."], "on_the_method": {"known_error": "This sort of defect wasn't checked systematically, but donors' levels deeper than 0.1 eV were 0.3 eV from measured ones on average, and anion vacancies' 0.5 eV."}}, "run_times": {"this_property": ["Our DFT code, r²SCAN single point (8 atoms, 72 k-points): 11 s on 4 vCPUs (Intel Xeon Platinum 8259CL).", "Our DFT code, HSE06 single point with band energies (8 atoms, 5×5×5 k-mesh, bands at 3 k-points): 69 s on 16 vCPUs (AMD EPYC).", "Our DFT code, r²SCAN single point with band energies (8 atoms, 128 k-points, bands at 4 k-points): 10 s on 4 vCPUs (AMD EPYC).", "Our DFT code, r²SCAN DFPT Γ-point phonons, permittivity and Born charges with their ground state (8 atoms, 128 k-points, 432-point k-mesh for the density and further k-points of its own for the field's response): 43 s on 16 vCPUs (AMD EPYC).", "pydefect, finite-size charge corrections, 21 runs: 2 to 3 s each on 4 vCPUs, summing to 50 s.", "Its runs, timed or not, include those on the perfect crystal, and the semilocal search for the defect's structures."]}}